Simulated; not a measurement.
{"formula": "BaVS3", "space_group": "Cc", "property": "pair of antisites", "of": {"defect": "Ba and V on each other's sites", "charge": 0}, "method": {"name": "r²SCAN supercell, relaxed in a fixed cell", "program": "dft", "known_error": "It wasn't checked against measurement; in our tests larger cells changed it by up to 0.52 eV, and may change it by more where the two atoms aren't neighbours or leave their sites."}, "notes": ["Only the neutral defect was calculated, though in a crystal with a gap a charged one may cost less.", "The remaining notes are on the crystal's structure and ground state.", "r²SCAN can choose the wrong magnetic order, or give one to a crystal that really has none."], "caution": "Some of these results are doubtful; see the notes after them.", "structure": {"cell": {"a": 6.882, "b": 11.819, "c": 5.922, "beta": 99.84}, "sites": [["Ba", "4a", 0, 0.1703, 0], ["V", "4a", 0.0161, 0.457, 0.6855], ["S", "4a", 0.017, 0.2975, 0.5146], ["S", "4a", 0.2461, 0.4381, 0.0302], ["S", "4a", 0.2834, 0.0593, 0.4337]], "relaxed_in": "r²SCAN", "starting_structure": "a calculated one from the Materials Project"}, "values": {"energy_to_exchange_two_nearby_atoms_eV": null}, "ground_state": {"method": "r²SCAN", "program": "dft", "energy_above_hull_meV_per_atom": 6, "magnetic_order": "ferromagnetic"}, "notes_on_the_results": {"notes": ["Those differ slightly, which adds to the error of any difference between the runs, and can by itself fail a check.", "Its energy isn't settled. It changes the moments of atoms over 5.1 Å away by up to 0.6 μB, so the supercell has left the crystal's magnetic state. A pair that lies 0.93 eV above the cheapest fails a check. Of the 27 atoms over 5.1 Å away, it moves 2 by more than the 0.5 Å that is allowed. The largest such move is S's 0.58 Å, so the supercell may be too small for it, or the crystal unstable. In a supercell of 60 atoms that repeats every 11.8 Å, the calculation gave 4.61 eV for the exchange of Ba–V (3.88 Å). The cell's net moment changed by −2.00 μB. A lone swap's energy in this crystal may be very different, so nothing here counts as a value. A learned potential (PET-OMat) gave DFT its first guess. Ba–V (3.84 Å) and another Ba–V (3.84 Å) don't count, since on relaxing one of the two atoms goes back to its own site.", "The remaining notes are on the crystal's structure and ground state.", "The crystal's relaxation began in space group C222_1 with 10 atoms in the primitive cell, and didn't keep that symmetry.", "Without a U, the gap in r²SCAN of a compound with moments on an open d shell can be several times too narrow."]}, "run_times": {"this_property": ["The learned potential PET-OMat, relaxations of a supercell with an antisite pair, 2 runs (60 atoms): 91 s (8 defect positions) and 94 s (2 defect positions) on 16 vCPUs (AMD EPYC).", "r²SCAN relaxation in a fixed cell, 2 runs (60 atoms, 8 k-points, spin-polarised): 56 min (24 steps) and 63 min (21 steps) on 16 vCPUs (Intel Xeon).", "r²SCAN single point, 13 runs (spin-polarised): from 13 s (20 atoms, 24 k-points) to 5.2 min (60 atoms, 36 k-points) on 16 vCPUs, summing to 21 min.", "r²SCAN relaxation in a fixed cell, 9 runs (60 atoms, 8 k-points, spin-polarised): from 45 s (5 steps) to 5.7 min (25 steps) on 16 vCPUs, summing to 28 min.", "Together these used 46 vCPU-hours.", "Its runs, timed or not, include those on the perfect crystal."]}}